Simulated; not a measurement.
{"film": "amorphous In–Ga–Zn oxide (In:Ga:Zn = 2:3:1)", "defect": "none", "method": "Plane-wave PAW DFT in VASP 6.6.1, with the potentials In_d, Ga_d_GW, Zn, O and H, at 450 eV, in a periodic amorphous cell of about 72 metal atoms, made self-consistent at the one k-point (¼, ¼, ¼). Each run begins with a rough one in PBEsol, which in a charged cell gives a BRMIX warning, as it starts from neutral atoms. Every run is a single point at a structure that r²SCAN relaxed in our DFT code, in a cell that a learned potential had quenched. r²SCAN and LAK are meta-GGAs, and HSE06 is a screened hybrid. A shift is a core electron's binding energy, as XPS sees it, less its element's mean in the perfect cell. An initial-state shift has no hole, and is that of the depth of r²SCAN's 1s level, for the metals too. A shift with the hole comes from the cost in total energy of taking an electron from one atom's O 1s, In 3d, Ga 2p or Zn 2p shell and out of the cell, while the valence electrons relax, without spin, and the atoms and the other core electrons are held. That cost less the 1s level's depth is set against its mean over eight O, or two atoms of that metal, drawn at random from the perfect cell, and the difference is added to the initial-state shift. So a cell's drawn atoms of one element have the same mean shift in every method, and the methods' agreement on the metals is partly by construction. The crystals were relaxed in r²SCAN in VASP, and then run likewise. In, Ga and Zn count as bonded to O within 2.65, 2.35 and 2.5 Å, and to H within 2.45, 2.2 and 2.25, and H to O within 1.3.", "film's_making": "The film is modelled by 8 cubic, periodic and stoichiometric cells of 174 atoms, with no surface and no hydrogen of their own. A learned potential cooled each from a melt, at 10 K/ps from 1,900 to 700 K, at no pressure. r²SCAN relaxed the cells to zero pressure, though a cube keeps a shear stress of about 1 GPa, and aged them: it put a vacancy (neutral, and +2) or a proton at each O, or a hydride beside each metal atom, relaxed, undid that and relaxed again, and kept any form that was over 0.04 eV lower with no O–O or metal–metal bond. A wider search can still find lower ones. A sputtered or ALD film isn't made so, and its structure may differ.", "known_errors": "An initial-state shift can have the wrong sign beside a defect: in our first 450 or so defects, r²SCAN's hole added 0.4 to 1.0 eV at a hydroxyl, and took 0.3 to 1.0 eV from a metal with trapped electrons, 0.2 ± 0.1 from a hydride's metal and 0.1 ± 0.2 from an O beside a vacancy. Beside a charged defect that was alone, with no free carriers, the shifts would be roughly 0.2 eV higher for each positive charge and lower for each negative one, which can be 100% of them, and that isn't added. The few drawn atoms leave the zero of the shifts with a hole unsure by about 0.04 eV, or 8% of a shift of 0.5 eV. In five defects' cells, a cutoff of 600 eV or four k-points moved r²SCAN's shifts by at most 0.01 eV, or 2% of their mean size. Between gases, such shifts were within about 5% of those of PySCF with all electrons, though each metal had only two or three gases. No larger cell was tried, and no second code has repeated a film.", "lab_check": "Against hydroxyls' measured O 1s shifts in eight crystalline hydroxides and oxyhydroxides, r²SCAN's were 14% (0.16 eV) off on average, mostly too small, which passes our bar of 25%. LAK's and HSE06's were 12% off. In amorphous InGaZnO₄, ZnGa₂O₄ and ZnAl₂O₄, seven separations of O 1s from a metal's line, less the same in that metal's own oxide, were 92% (0.23 eV) off in r²SCAN, which misses that bar, though the sources themselves scatter by 0.1 to 0.3 eV. The shifts of metal–metal bonds in GaSe and InSe had the right sign and were 33% too small, but are too few for a test. No shift at a vacancy or a hydride was checked.", "series": "XPS shifts: perfect cells of amorphous In–Ga–Zn oxide (In:Ga:Zn = 2:3:1)", "cell": {"name": "cell 8", "atoms": "In24 Ga36 Zn12 O102", "side_Å": 12.92, "film's_density_g/cm³": 5.81}, "atoms": [{"line": "In 3d of atom 1", "neighbours": "O at 2.08, 2.10, 2.11, 2.13 and 2.16 Å; nearest metal Ga at 2.88 Å", "initial-state_shift_in_r²SCAN_eV": -0.33, "shift_with_the_hole_eV": {"r²SCAN": -0.29, "LAK": -0.29, "HSE06": -0.3}}, {"line": "In 3d of atom 7", "neighbours": "O at 2.01, 2.06, 2.08, 2.16 and 2.58 Å; nearest metal Zn at 2.79 Å", "initial-state_shift_in_r²SCAN_eV": -0.04, "shift_with_the_hole_eV": {"r²SCAN": -0.08, "LAK": -0.08, "HSE06": -0.07}}, {"line": "Ga 2p of atom 28", "neighbours": "O at 1.85, 1.93, 1.96, 1.98 and 2.12 Å; nearest metal Ga at 3.09 Å", "initial-state_shift_in_r²SCAN_eV": 0.26, "shift_with_the_hole_eV": {"r²SCAN": 0.23, "LAK": 0.25, "HSE06": 0.22}}, {"line": "Ga 2p of atom 42", "neighbours": "O at 1.81, 1.86, 1.86 and 1.90 Å; nearest metal Ga at 2.94 Å", "initial-state_shift_in_r²SCAN_eV": 0.31, "shift_with_the_hole_eV": {"r²SCAN": 0.34, "LAK": 0.33, "HSE06": 0.35}}, {"line": "Zn 2p of atom 63", "neighbours": "O at 1.92, 1.98, 2.08 and 2.11 Å; nearest metal Zn at 2.87 Å", "initial-state_shift_in_r²SCAN_eV": 0.1, "shift_with_the_hole_eV": {"r²SCAN": 0.16, "LAK": 0.16, "HSE06": 0.17}}, {"line": "Zn 2p of atom 66", "neighbours": "O at 1.85, 1.89, 2.07 and 2.13 Å; nearest metal Zn at 2.75 Å", "initial-state_shift_in_r²SCAN_eV": 0.3, "shift_with_the_hole_eV": {"r²SCAN": 0.24, "LAK": 0.25, "HSE06": 0.24}}, {"line": "O 1s of atom 74", "neighbours_(and_how_many_O_each_metal_has)": "Ga at 1.86 Å (4 O), Zn at 1.88 Å (4 O), In at 2.10 Å (6 O)", "initial-state_shift_in_r²SCAN_eV": -0.19, "shift_with_the_hole_eV": {"r²SCAN": -0.28, "LAK": -0.3, "HSE06": -0.3}}, {"line": "O 1s of atom 78", "neighbours_(and_how_many_O_each_metal_has)": "Ga at 1.85 Å (5 O), Ga at 1.87 Å (5 O), In at 2.21 Å (5 O)", "initial-state_shift_in_r²SCAN_eV": -0.1, "shift_with_the_hole_eV": {"r²SCAN": -0.11, "LAK": -0.12, "HSE06": -0.11}}, {"line": "O 1s of atom 85", "neighbours_(and_how_many_O_each_metal_has)": "Ga at 1.79 Å (4 O), In at 2.08 Å (5 O), In at 2.11 Å (6 O)", "initial-state_shift_in_r²SCAN_eV": -0.03, "shift_with_the_hole_eV": {"r²SCAN": -0.02, "LAK": -0.02, "HSE06": -0.02}}, {"line": "O 1s of atom 87", "neighbours_(and_how_many_O_each_metal_has)": "Ga at 1.87 Å (4 O), Ga at 1.87 Å (4 O), Ga at 1.92 Å (4 O)", "initial-state_shift_in_r²SCAN_eV": 0.55, "shift_with_the_hole_eV": {"r²SCAN": 0.67, "LAK": 0.68, "HSE06": 0.68}}, {"line": "O 1s of atom 98", "neighbours_(and_how_many_O_each_metal_has)": "Ga at 1.81 Å (4 O), In at 2.11 Å (6 O), In at 2.15 Å (5 O)", "initial-state_shift_in_r²SCAN_eV": 0.2, "shift_with_the_hole_eV": {"r²SCAN": 0.11, "LAK": 0.13, "HSE06": 0.12}}, {"line": "O 1s of atom 99", "neighbours_(and_how_many_O_each_metal_has)": "Ga at 1.84 Å (4 O), In at 2.10 Å (5 O), In at 2.18 Å (6 O)", "initial-state_shift_in_r²SCAN_eV": -0.38, "shift_with_the_hole_eV": {"r²SCAN": -0.48, "LAK": -0.49, "HSE06": -0.49}}, {"line": "O 1s of atom 130", "neighbours_(and_how_many_O_each_metal_has)": "Ga at 1.83 Å (4 O), Ga at 1.86 Å (4 O), Ga at 1.92 Å (5 O)", "initial-state_shift_in_r²SCAN_eV": 0.23, "shift_with_the_hole_eV": {"r²SCAN": 0.43, "LAK": 0.43, "HSE06": 0.42}}, {"line": "O 1s of atom 165", "neighbours_(and_how_many_O_each_metal_has)": "Ga at 1.90 Å (4 O), Ga at 1.90 Å (4 O), Zn at 2.00 Å (4 O), Zn at 2.15 Å (4 O)", "initial-state_shift_in_r²SCAN_eV": 0.87, "shift_with_the_hole_eV": {"r²SCAN": 0.85, "LAK": 0.85, "HSE06": 0.87}}], "initial-state_shifts_of_all_its_atoms_in_r²SCAN_eV": {"In": {"atoms": 24, "standard_deviation": 0.31, "least": -0.86, "most": 0.66, "mean_by_neighbours,_where_three_or_more_have_them": {"the 10 with 5 O": 0.03, "the 13 with 6 O": -0.01}}, "Ga": {"atoms": 36, "standard_deviation": 0.25, "least": -0.54, "most": 0.41, "mean_by_neighbours,_where_three_or_more_have_them": {"the 20 with 4 O": -0.01, "the 16 with 5 O": 0.02}}, "Zn": {"atoms": 12, "standard_deviation": 0.32, "least": -0.54, "most": 0.6, "mean_by_neighbours,_where_three_or_more_have_them": {"the 10 with 4 O": -0.01}}, "O": {"atoms": 102, "standard_deviation": 0.38, "least": -0.98, "most": 0.98, "mean_by_neighbours,_where_three_or_more_have_them": {"the 5 with Ga2Zn": 0.02, "the 9 with Ga3": 0.18, "the 13 with In2Ga": -0.13, "the 9 with In2Ga2": 0.08, "the 9 with In2GaZn": 0.11, "the 3 with In3": -0.29, "the 4 with In3Ga": 0.25, "the 18 with InGa2": -0.06, "the 8 with InGa2Zn": 0.02, "the 3 with InGa3": 0.29, "the 11 with InGaZn": -0.14}}}, "mean_binding_energy_of_O_1s_less_a_metal_line's,_less_the_same_in_its_crystalline_oxide_eV": {"In 3d, against In₂O₃": {"r²SCAN": 0.21, "LAK": 0.24, "HSE06": 0.19}, "Ga 2p, against β-Ga₂O₃": {"r²SCAN": -0.15, "LAK": -0.15, "HSE06": -0.14}, "Zn 2p, against ZnO": {"r²SCAN": -0.16, "LAK": -0.14, "HSE06": -0.11}}, "mean_seconds_for_one_hole_on_16_vCPUs,_with_the_last_two_starting_from_r²SCAN's_orbitals": {"the start in PBEsol": 282, "r²SCAN": 443, "LAK": 573, "HSE06": 2899}, "run_times": ["r²SCAN ground state, with core levels and field gradients, in VASP (174 atoms): 685 s on 16 vCPUs (Intel Xeon).", "single points with a core hole in r²SCAN, then LAK, then HSE06, in VASP, 14 runs (174 atoms): 3,018 to 5,185 s each on 16 vCPUs (AMD EPYC, Intel Xeon).", "LAK ground state, with core levels and field gradients, in VASP (174 atoms): 746 s on 16 vCPUs (AMD EPYC).", "HSE06 ground state, with core levels and field gradients, in VASP (174 atoms): 3,326 s on 16 vCPUs (AMD EPYC)."]}